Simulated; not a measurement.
{"formula": "KSn2Cl5", "space_group": "I4/mcm", "property": "Seebeck coefficient against doping and temperature", "of": {"carriers": "holes"}, "method": {"name": "Boltzmann equation at a constant relaxation time, on r²SCAN's bands with spin–orbit coupling and without rVV10", "program": "The DFT code and BoltzTraP2 26.3.1", "known_error": "In our only tests with gaps over 1 eV in r²SCAN, on three oxides and TiCoSb, whose gaps reach 2.2 eV, it fell short of all 14 measured coefficients, typically by a third."}, "notes": ["BoltzTraP2 interpolated the bands from 162 k-points that symmetry leaves distinct, and misses further points near the edges by about 1 meV.", "Each mass is that of one parabolic band with as many holes and the same conductivity or Seebeck coefficient.", "The values without an axis are for grains of all orientations side by side.", "While one sign of carrier conducts, the coefficient depends on how the relaxation time changes with energy, and not on its length. The second set of values has scattering in proportion to the density of states, which in doped crystals missed measurements by more, nearly always falling short, and sometimes had the wrong sign.", "The highest power factor is sought among the dopings of 10¹⁷ to 10²¹ per cm³ that give the coefficient the carriers' own sign, and leave the Fermi level within 0.5 eV of the gap.", "Doping only moves the Fermi level in the static crystal's bands, which is crude at 10²¹ per cm³. Phonon drag and polarons are left out, and whether the crystal can be so doped or so heated isn't calculated.", "The remaining notes are on the crystal's structure and ground state.", "The gap of a halide in r²SCAN+rVV10 is typically 25 to 35% too narrow, by our tests."], "structure": {"cell": {"a": 7.92, "c": 13.712}, "sites": [["K", "4a", 0, 0, 0.25], ["Sn", "8h", 0.1723, 0.6723, 0], ["Cl", "4c", 0, 0, 0], ["Cl", "16l", 0.168, 0.668, 0.3626]], "relaxed_in": "r²SCAN+rVV10", "starting_structure": "a calculated one from the Materials Project"}, "values": {"net_doping_per_cm3": [1e+18, 1e+19, 1e+20, 1e+21], "seebeck_coefficient_microvolt_per_K": {"300 K": [652, 454, 257, 76], "600 K": [718, 520, 322, 128], "900 K": [753, 555, 356, 159]}, "seebeck_coefficient_with_scattering_by_density_of_states_microvolt_per_K": {"300 K": [612, 414, 219, 37], "600 K": [679, 481, 283, 88], "900 K": [721, 523, 325, 130]}, "seebeck_coefficient_by_axis_microvolt_per_K": {"a": {"300 K": [650, 452, 256, 74], "600 K": [718, 519, 321, 129], "900 K": [754, 556, 357, 161]}, "c": {"300 K": [655, 456, 260, 79], "600 K": [719, 520, 322, 127], "900 K": [751, 552, 354, 155]}}, "conductivity_over_relaxation_time_1e18_per_ohm_m_s": {"300 K": [0.018, 0.18, 1.8, 14], "600 K": [0.013, 0.13, 1.3, 10], "900 K": [0.0092, 0.091, 0.9, 7.6]}, "conductivity_over_relaxation_time_by_axis_1e18_per_ohm_m_s": {"a": {"300 K": [0.018, 0.18, 1.8, 14], "600 K": [0.013, 0.13, 1.3, 10], "900 K": [0.0092, 0.092, 0.9, 7.6]}, "c": {"300 K": [0.018, 0.18, 1.7, 14], "600 K": [0.013, 0.13, 1.3, 10], "900 K": [0.0091, 0.091, 0.89, 7.5]}}, "fermi_level_below_the_valence_band_top_eV": {"300 K": [-0.14, -0.08, -0.02, 0.08], "600 K": [-0.33, -0.21, -0.09, 0.05], "900 K": [-0.55, -0.37, -0.19, 0.01]}, "conductivity_mass_in_electron_masses": {"300 K": [1.6, 1.6, 1.6, 2.0], "600 K": [2.2, 2.2, 2.2, 2.8], "900 K": [3.1, 3.1, 3.1, 3.7]}, "seebeck_mass_in_electron_masses": {"300 K": [3.4, 3.4, 3.3, 2.6], "600 K": [2.8, 2.8, 2.8, 2.5], "900 K": [2.5, 2.5, 2.5, 2.2]}, "highest_power_factor_over_relaxation_time_1e10_W_per_m_K2_s": {"300 K": 14, "600 K": 20, "900 K": 20}, "doping_at_that_power_factor_per_cm3": {"300 K": 3e+20, "600 K": 5e+20, "900 K": 7e+20}, "seebeck_coefficient_at_that_power_factor_microvolt_per_K": {"300 K": 172, "600 K": 188, "900 K": 195}, "gap_of_these_bands_eV": 3.13}, "ground_state": {"method": "r²SCAN+rVV10", "program": "dft", "energy_above_hull_meV_per_atom": 0, "magnetic_order": "none"}, "notes_on_the_results": {"notes": ["The bands have a gap of 3.13 eV, against a gap of 3.18 eV without spin–orbit coupling.", "Within 0.3 eV of their top, the valence bands have maxima at the zone-boundary point k = (0.5, 0.5, 0) (2 valleys) and at the zone-boundary point k = (0, 0, 1) (one valley, 0.14 eV lower). Here k is in the reciprocal axes of the conventional cell. Valleys with a barrier of under 15 meV between them count as one."]}, "run_times": {"this_property": ["r²SCAN single point, 2 runs (16 atoms): 10 s (3×3×3 k-mesh) and 18 s (5×5×5 k-mesh) on 4 vCPUs (AMD EPYC).", "r²SCAN single point with band energies, 2 runs (16 atoms, 3×3×3 k-mesh): 6 s (bands at 32 k-points) and 11 s (bands at 42 k-points) on 16 vCPUs (AMD EPYC).", "r²SCAN+SOC single point with band energies, 3 runs (16 atoms, 3×3×3 k-mesh): from 24 s (bands at 18 k-points) to 90 s (bands at 110 k-points) on 16 vCPUs (Intel Xeon), summing to 2.6 min.", "BoltzTraP2, band interpolation and Boltzmann transport (16 atoms, 9 bands, 162 irreducible k-points): 3 s on 4 vCPUs (AMD EPYC).", "BoltzTraP2, band interpolation and search for valleys (16 atoms, 9 bands, 162 irreducible k-points): 1 s on 4 vCPUs (AMD EPYC).", "Together these used 48 vCPU-minutes."]}}